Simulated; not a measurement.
{"formula": "SrAl2", "space_group": "Imma", "property": "surface energy and work function", "of": {"face": "(1 0 1)", "termination": "Sr, with 2 Al at 1.18 Å beneath it as cut"}, "method": {"name": "r²SCAN on a slab", "program": "our DFT code", "known_error": "In our r²SCAN tests, work functions were 0.2 eV too low on average and up to 0.7 (37 faces of 16 crystals), and five elements' mean surface energies within 21% of measurement; compounds' are untested."}, "notes": ["The surface stress is rough: in our test on one face of a metal, it went from 0.8 to 1.9 N/m with the mesh and the thickness.", "The cut breaks 32.7 Sr–Al (3.26 to 3.60 Å), 8.2 Sr–Sr (3.96 to 4.05 Å) and 5.4 Al–Al (2.78 Å) bonds per nm², for the two new faces together.", "The slab is bare and stoichiometric. A learned potential (PET-OMat) chose its cut and starting positions, from which r²SCAN relaxed it. A reconstruction may have been missed, and no other thickness was tried."], "caution": "The crystal's structure or ground state is in some doubt; see the notes after the results.", "values": {"surface_energy_J_per_m2": 0.98, "work_function_eV": 2.31, "tensile_surface_stress_averaged_over_directions_N_per_m": 0.9, "outer_atoms_move_out_from_slab_middle_A": {"Sr": -0.07}}, "structure": {"cell": {"a": 4.805, "b": 7.934, "c": 7.906}, "sites": [["Sr", "4e", 0, 0.25, 0.0509], ["Al", "8h", 0, 0.0691, 0.6609]], "relaxed_in": "r²SCAN", "starting_structure": "a calculated one from the Materials Project", "slab": {"atoms": 24, "thickness_A": 16.4, "surface_cell": {"a": 6.09, "b": 6.09, "gamma": 81.2}}}, "ground_state": {"method": "r²SCAN", "program": "our DFT code", "energy_above_hull_meV_per_atom": 0, "magnetic_order": "none"}, "notes_on_the_results": {"notes": ["The remaining notes are on the crystal's structure and ground state.", "Only estimates put some other structures of this formula higher, so one may still be lower. They rest partly on a stored DFT result in VASP's r²SCAN, shifted by a fit to the scale of our DFT code's r²SCAN, and partly on a structure that a learned potential relaxed, and DFT didn't."]}, "run_times": {"this_property": ["The learned potential PET-OMat, first guess at the structure, which DFT may not use (6 atoms): 7 s on 4 vCPUs (Intel Xeon).", "The learned potential PET-OMat, screening and relaxations of candidate slabs, 3 runs (at most 112 atoms): from 37 s (1 face) to 86 s (12 faces) on 16 vCPUs, summing to 3.0 min.", "Our DFT code, r²SCAN relaxation in a fixed cell, 3 runs (cell with vacuum): from 13 s (18 atoms, 64 k-points, 4 steps) to 25 s (24 atoms, 36 k-points, 5 steps) on 16 vCPUs (AMD EPYC), summing to 55 s.", "Our DFT code, r²SCAN single point, 6 runs: from 7 s (6 atoms, 12×12×12 k-mesh) to 23 s (24 atoms, 81 k-points, cell with vacuum) on 16 vCPUs (AMD EPYC), summing to 77 s.", "Together these used 84 vCPU-minutes.", "These runs were for 3 cuts of its faces together."]}}